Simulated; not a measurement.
{"formula": "AgSeS2O8", "space_group": "C2/m", "property": "electronic permittivity and Born charges", "method": {"name": "HSE06 perturbation theory, with the ions held, on the structure from r²SCAN+rVV10, in its magnetic order and averaged over that order's domains", "program": "dft", "known_error": "In our tests of HSE06 on 15 magnetic insulators, beside four in which it gave no value or didn't finish, the electronic permittivity was typically 6% from the measured one, and no crystal's mean error was much over 10%, except in two compounds of Eu, whose values were 20 and 51% too high."}, "notes": ["The indices and the reflectance, at normal incidence, hold well below the gap and above the vibrations, and the polarisability is by Clausius and Mossotti's relation. A single permittivity is a mean over directions, and the single index and the reflectance follow from the mean electronic permittivity. The principal indices are listed lowest first, and the birefringence is their spread.", "Tensors have x along a and y in the plane of a and b, and a Born tensor is that of the atom at its site's listed position, with a row for each direction of the field. An element's sites are numbered in the structure's order.", "The remaining notes are on the crystal's structure and ground state.", "Where the moments lie on non-metals, the gap in r²SCAN+rVV10 can be far narrower than a hybrid functional's.", "r²SCAN+rVV10 can choose the wrong magnetic order, or give one to a crystal that really has none."], "caution": "Some of these results are doubtful; see the notes after them.", "structure": {"cell": {"a": 8.766, "b": 5.104, "c": 7.324, "beta": 100.25}, "sites": [["Ag", "2a", 0, 0, 0], ["Se", "2c", 0, 0, 0.5], ["S", "4i", 0.3748, 0, 0.263], ["O", "4i", 0.2907, 0, 0.0751], ["O", "4i", 0.2886, 0, 0.4125], ["O", "8j", 0.0148, 0.2608, 0.7162]], "relaxed_in": "r²SCAN+rVV10", "starting_structure": "a calculated one from the Alexandria database"}, "values": {"electronic_permittivity": 3.56, "refractive_index": 1.89, "principal_refractive_indices": [1.749, 1.912, 1.989], "birefringence": 0.24, "reflectance_below_the_gap": 0.094, "electronic_polarisability_Å3_per_formula_unit": 17.7, "electronic_permittivity_tensor": [[3.08, 0, 0.1], [0, 3.96, 0], [0.1, 0, 3.64]], "born_charges_e": [{"site": "Ag", "mean": 1.45, "tensor": [[1.47, 0, -0.13], [0, 1.06, 0], [0.1, 0, 1.84]]}, {"site": "Se", "mean": 4.34, "tensor": [[1.95, 0, 0.61], [0, 6.17, 0], [-0.41, 0, 4.88]]}, {"site": "S", "mean": 4.35, "tensor": [[3.7, 0, -0.28], [0, 6.1, 0], [1.41, 0, 3.24]]}, {"site": "O1", "mean": -1.53, "tensor": [[-1.27, 0, -0.44], [0, -1.3, 0], [-0.82, 0, -2.02]]}, {"site": "O2", "mean": -1.39, "tensor": [[-1.89, 0, 0.92], [0, -1.11, 0], [0.3, 0, -1.16]]}, {"site": "O3", "mean": -2.16, "tensor": [[-1.13, -0.93, -0.22], [-1.08, -3.65, -1.38], [-0.37, -1.16, -1.71]]}]}, "ground_state": {"method": "r²SCAN+rVV10", "program": "dft", "energy_above_hull_meV_per_atom": 111, "magnetic_order": "antiferromagnetic"}, "notes_on_the_results": {"notes": ["Where the gap without exact exchange is narrow or closed, as it is here, HSE06's electronic permittivity can be far off.", "The structure's stability wasn't tested in HSE06. In r²SCAN+rVV10 a vibration at Γ is imaginary, at 180i cm⁻¹.", "The remaining notes are on the crystal's structure and ground state.", "The crystal's relaxation moved far from the starting structure.", "The crystal's strongest bonds, judged by their lengths, formed layers before its relaxation, and now form a three-dimensional network."]}, "run_times": {"this_property": ["HSE06 single point (24 atoms, 32 k-points, spin-polarised): 74 s on 16 vCPUs (Intel Xeon).", "HSE06 DFPT permittivity and Born charges with their ground state (24 atoms, 32 k-points, further k-points of its own for the field's response, spin-polarised): 18 min on 32 vCPUs (Intel Xeon).", "Together these used 10 vCPU-hours."]}}